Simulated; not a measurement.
{"material": "amorphous SiO₂/largely crystalline HfO₂ with an oxide layer of 75% Ce and 25% Eu", "family": "dipole layers between amorphous silica and largely crystalline hafnia", "design": {"dopant": "Eu", "codopant": "Ce", "share": 75}, "added_cations_1e14_per_cm2": {"Ce": 5.44, "Eu": 1.81}, "method": "Learned potentials made this structure. NEP89 quenched the two films, and PET-MAD relaxed them, and then, with every mass set to 25 u, melted the middle of the stack at 5000 K, held it at 3200 K for 4.5 ps, cooled it to 1400 K in 9 ps and then to 100 K, and relaxed it. r²SCAN in VASP at 420 eV (PAW, Γ point, dipole correction) then relaxed it for up to 12 steps, towards 0.12 eV/Å. Atoms tagged 0 stayed where the potentials put them, and those tagged 2 moved as one body. A threshold shift is the vacuum step of a blank, which is the same stack with a layer of HfO₂, less this stack's. The learned potential is poor for open 4f shells, so it melted Y in place of Eu, and only the DFT relaxation tells the two apart. There Eu is trivalent, with its 4f electrons held in the core, so their levels are left out of the gap. Our DFT code has no PAW file of Eu, Gd or Yb with 4f in the core, so VASP calculated these cells. The undoped ones are our DFT code's.", "check_against_measurements": "This method missed its check: for six elements, differences between mean shifts were 0.32 V off, where 0.25 was allowed and predicting no change gives 0.44. That supports a large change's direction, and not its size. The other quantities are unchecked. No measured shift was compared for Ce. No measured shift was compared for Eu.", "limits": "There is no silicon channel, gate metal or fixed charge, and the layer was put at the interface by hand. The potentials have no explicit long-range electrostatics. PET-MAD's energies favour large dipoles more than r²SCAN's do, so it probably exaggerates differences between layers. The slab's free faces can set its gap. The melt's height is fixed by an assumed volume for each oxide, which the added thickness mostly repeats.", "note": "This is one small glass. Its step scatters from glass to glass by 0.6 to 1.2 V, depending on the layer, so only the mean of many is a prediction. A state's shares are of its weight inside VASP's PAW spheres, and another division would give other shares.", "zero_of_the_shifts": "The blank only adds HfO₂ to HfO₂, which should shift nothing, yet its vacuum step lies 0.26 ± 0.05 V from that of the stack with no layer, for an unknown cause. So the zero of these shifts is unsure by about that much, and those from the blank were mostly more negative than the measured ones.", "threshold_shift_of_all_cells_V": {"mean": -0.483, "standard_error": 0.062, "cells": 123, "mean_from_the_stack_with_no_layer": -0.203}, "r2SCAN": {"vacuum_step_hafnia_less_silica_eV": -1.16, "slab_gap_eV": 1.207, "highest_filled_state_shares": {"Si": 0.01, "O": 0.9, "Hf": 0.02, "Ce": 0.06, "Eu": 0.01}, "lowest_empty_state_shares": {"Si": 0.0, "O": 0.03, "Hf": 0.0, "Ce": 0.97, "Eu": 0.0}, "threshold_shift_V": -0.38, "largest_force_left_eV_per_angstrom": 0.225, "dopants": {"Ce": {"effective_coordination_number": 4.86, "oxygen_bond_angstrom": 2.224, "share_of_its_oxygens_on_Si": 0.42, "share_of_its_oxygens_on_Hf": 0.5}, "Eu": {"effective_coordination_number": 5.49, "oxygen_bond_angstrom": 2.305, "share_of_its_oxygens_on_Si": 0.27, "share_of_its_oxygens_on_Hf": 0.73}}, "Si_O_Si_bridges": 42, "oxygens_on_one_Si": 12, "O_O_bonds": 0}, "structure_from_the_learned_potentials": {"cell_angstrom": [10.5, 10.5, 30.0], "elements": "Si O Si O O O O Si Si Si O Si Si O O O O O Si O O O Si Si O O Si O O Si Si O Si O O O O O Si O O Si O O O O O Si Si O O O O Si Si O O O O O O Si Si O O O O Si O Si O O O Hf Hf O Hf Hf O Hf Hf O O O O O O O O O Hf Hf Hf O O O O O O O Hf Hf Hf Hf O O O O Hf O O O Hf O O Hf O O O O O Hf O O O O O Hf O O O O Hf O Hf Hf Hf Hf O O O O O Hf O O O Ce Ce Ce Ce O O Eu O O O Eu O O O O O O O Ce Ce", "tags": "11111001000011011001110101010110000100111000010100101100000111001011101122211121121121111122211112121112121211111212221211212212111211111211122111111111111111111111111", "positions_angstrom": [[7.199, 6.929, 10.034], [10.466, 0.446, 12.791], [1.143, 3.932, 10.586], [2.128, 7.167, 18.879], [7.206, 0.27, 9.987], [4.228, 0.771, 6.164], [3.615, 0.023, 8.519], [10.267, 6.563, 10.299], [8.544, 1.323, 6.28], [1.654, 8.799, 6.784], [7.317, 7.693, 6.262], [6.32, 3.353, 6.316], [6.783, 5.483, 12.609], [6.877, 2.994, 10.289], [10.498, 6.438, 8.706], [5.437, 4.976, 13.523], [6.435, 5.997, 11.122], [3.289, 8.769, 6.615], [4.272, 9.977, 7.134], [6.47, 8.364, 10.237], [0.632, 2.568, 11.302], [7.602, 6.417, 13.609], [1.027, 1.058, 5.996], [5.611, 3.055, 9.301], [3.034, 5.487, 8.181], [4.478, 2.031, 9.795], [7.544, 6.204, 6.904], [8.739, 7.02, 10.516], [8.376, 9.32, 8.145], [3.761, 1.068, 10.87], [7.342, 2.748, 11.811], [3.107, 3.1, 7.29], [0.102, 6.146, 7.126], [7.594, 2.522, 5.732], [7.888, 10.376, 5.864], [8.656, 1.861, 11.847], [9.104, 5.886, 6.597], [1.35, 9.315, 8.326], [2.653, 10.186, 14.445], [9.84, 0.406, 10.076], [0.055, 5.085, 10.926], [2.081, 4.222, 7.826], [1.308, 1.248, 7.601], [0.946, 4.78, 6.818], [2.177, 1.953, 5.217], [2.78, 3.901, 14.89], [8.712, 1.345, 7.925], [6.356, 9.795, 11.01], [7.343, 9.203, 6.864], [6.665, 4.953, 6.324], [5.742, 4.483, 19.011], [1.139, 9.95, 5.737], [4.723, 10.211, 11.028], [3.651, 5.399, 9.723], [8.544, 0.18, 9.048], [5.803, 9.532, 7.256], [6.145, 2.661, 7.795], [0.892, 7.412, 6.476], [7.179, 6.339, 8.483], [7.714, 4.16, 12.462], [1.201, 3.572, 9.012], [10.105, 1.302, 11.464], [2.012, 0.276, 8.712], [4.918, 3.121, 5.479], [3.616, 7.008, 17.023], [10.025, 1.533, 5.635], [2.218, 0.581, 10.313], [10.293, 0.49, 14.44], [4.988, 4.532, 9.441], [3.613, 2.255, 5.99], [3.842, 6.901, 10.228], [6.886, 9.84, 12.541], [2.152, 9.669, 22.934], [9.158, 7.998, 24.064], [0.419, 5.561, 22.456], [3.954, 6.374, 20.56], [9.166, 2.683, 21.829], [2.26, 8.524, 17.276], [9.168, 4.572, 22.961], [3.996, 5.639, 18.59], [5.766, 8.06, 20.4], [7.409, 6.753, 24.192], [0.362, 6.367, 20.527], [2.521, 9.73, 12.898], [5.656, 1.606, 23.638], [5.612, 1.657, 19.717], [7.363, 6.418, 20.536], [0.482, 1.693, 17.787], [9.204, 9.882, 18.849], [5.613, 7.072, 18.631], [3.899, 0.27, 23.471], [7.4, 0.27, 23.482], [5.656, 8.006, 24.057], [2.182, 1.675, 19.917], [3.91, 3.645, 21.383], [0.325, 4.367, 16.866], [4.016, 9.645, 17.578], [3.911, 9.192, 24.774], [5.917, 2.342, 15.548], [9.159, 1.602, 23.654], [0.376, 0.589, 19.614], [5.527, 8.444, 17.025], [3.809, 0.543, 19.354], [3.919, 5.565, 22.454], [9.142, 7.155, 18.716], [2.158, 1.606, 23.636], [7.41, 3.651, 21.404], [2.147, 7.099, 22.257], [7.481, 5.692, 18.598], [3.95, 1.082, 21.625], [2.923, 6.887, 13.014], [0.409, 9.132, 20.751], [2.179, 2.645, 21.82], [5.669, 4.578, 22.951], [7.382, 1.123, 21.623], [0.398, 0.268, 23.481], [5.649, 7.098, 22.252], [3.908, 6.751, 24.195], [7.399, 1.634, 17.839], [0.404, 9.188, 24.782], [5.306, 7.285, 15.261], [7.453, 0.465, 19.597], [7.398, 9.191, 24.783], [6.236, 9.525, 18.79], [2.168, 4.576, 22.953], [0.409, 6.747, 24.201], [6.905, 9.599, 16.035], [7.424, 5.562, 22.454], [0.428, 3.649, 21.414], [7.43, 7.012, 16.924], [3.884, 1.912, 17.765], [5.658, 9.671, 22.922], [5.709, 2.883, 17.619], [7.505, 9.074, 20.832], [0.403, 5.866, 18.433], [9.218, 8.069, 20.467], [5.646, 2.632, 21.786], [2.155, 8.001, 24.063], [3.503, 1.902, 12.204], [9.217, 4.633, 18.867], [0.371, 1.129, 21.655], [9.162, 7.095, 22.256], [9.152, 9.665, 22.937], [2.18, 8.157, 20.547], [2.205, 4.638, 18.584], [6.276, 2.0, 12.784], [2.573, 8.797, 15.304], [3.521, 6.224, 14.779], [2.208, 3.159, 16.916], [7.194, 0.43, 14.429], [4.424, 2.649, 13.979], [7.383, 4.24, 17.017], [1.887, 9.832, 18.851], [9.004, 8.614, 16.888], [9.168, 1.831, 19.845], [1.353, 0.612, 14.97], [9.518, 9.666, 14.992], [6.775, 5.644, 15.364], [3.976, 9.136, 20.432], [0.477, 7.471, 16.984], [3.975, 0.578, 14.688], [4.418, 4.452, 16.865], [9.242, 1.644, 14.973], [2.655, 4.573, 10.786], [0.768, 7.647, 10.93], [9.208, 2.851, 17.447], [2.707, 8.294, 11.402]]}, "structure_after_r2SCAN": {"cell_angstrom": [10.5, 10.5, 30.0], "elements": "Si O Si O O O O Si Si Si O Si Si O O O O O Si O O O Si Si O O Si O O Si Si O Si O O O O O Si O O Si O O O O O Si Si O O O O Si Si O O O O O O Si Si O O O O Si O Si O O O Hf Hf O Hf Hf O Hf Hf O O O O O O O O O Hf Hf Hf O O O O O O O Hf Hf Hf Hf O O O O Hf O O O Hf O O Hf O O O O O Hf O O O O O Hf O O O O Hf O Hf Hf Hf Hf O O O O O Hf O O O Ce Ce Ce Ce O O Eu O O O Eu O O O O O O O Ce Ce", "tags": "11111001000011011001110101010110000100111000010100101100000111001011101122211121121121111122211112121112121211111212221211212212111211111211122111111111111111111111111", "positions_angstrom": [[7.211, 6.942, 10.009], [10.62, 0.45, 12.712], [1.159, 3.97, 10.585], [2.391, 7.105, 18.762], [7.217, 0.285, 9.989], [4.228, 0.771, 6.164], [3.615, 0.023, 8.519], [10.272, 6.589, 10.296], [8.544, 1.323, 6.28], [1.654, 8.799, 6.784], [7.317, 7.693, 6.262], [6.32, 3.353, 6.316], [6.828, 5.456, 12.526], [6.946, 2.983, 10.235], [10.498, 6.438, 8.706], [5.468, 4.922, 13.411], [6.454, 5.973, 11.061], [3.289, 8.769, 6.615], [4.272, 9.977, 7.134], [6.472, 8.369, 10.212], [0.653, 2.607, 11.3], [7.663, 6.379, 13.515], [1.027, 1.058, 5.996], [5.639, 3.051, 9.295], [3.034, 5.487, 8.181], [4.508, 2.034, 9.804], [7.544, 6.204, 6.904], [8.742, 7.044, 10.511], [8.376, 9.32, 8.145], [3.774, 1.066, 10.862], [7.406, 2.711, 11.748], [3.107, 3.1, 7.29], [0.102, 6.146, 7.126], [7.594, 2.522, 5.732], [7.888, 10.376, 5.864], [8.707, 1.803, 11.885], [9.104, 5.886, 6.597], [1.35, 9.315, 8.326], [2.84, 10.154, 14.374], [9.865, 0.416, 10.048], [0.071, 5.118, 10.94], [2.081, 4.222, 7.826], [1.308, 1.248, 7.601], [0.946, 4.78, 6.818], [2.177, 1.953, 5.217], [2.973, 3.882, 14.861], [8.712, 1.345, 7.925], [6.363, 9.795, 10.986], [7.343, 9.203, 6.864], [6.665, 4.953, 6.324], [6.045, 4.354, 18.894], [1.139, 9.95, 5.737], [4.744, 10.214, 10.989], [3.684, 5.404, 9.699], [8.544, 0.18, 9.048], [5.803, 9.532, 7.256], [6.145, 2.661, 7.795], [0.892, 7.412, 6.476], [7.179, 6.339, 8.483], [7.754, 4.122, 12.42], [1.204, 3.588, 9.019], [10.171, 1.312, 11.422], [2.012, 0.276, 8.712], [4.918, 3.121, 5.479], [3.853, 6.901, 16.9], [10.025, 1.533, 5.635], [2.227, 0.602, 10.306], [10.478, 0.48, 14.35], [5.006, 4.52, 9.43], [3.613, 2.255, 5.99], [3.912, 6.914, 10.169], [6.909, 9.823, 12.51], [2.458, 9.554, 22.734], [9.464, 7.883, 23.864], [0.725, 5.446, 22.256], [4.261, 6.248, 20.376], [9.472, 2.578, 21.656], [2.544, 8.433, 17.183], [9.473, 4.457, 22.761], [4.34, 5.524, 18.446], [6.083, 7.954, 20.228], [7.715, 6.638, 23.992], [0.635, 6.251, 20.35], [2.692, 9.753, 12.822], [5.962, 1.491, 23.438], [5.92, 1.539, 19.54], [7.663, 6.319, 20.36], [0.793, 1.576, 17.642], [9.523, 9.786, 18.713], [5.888, 6.954, 18.473], [4.205, 0.155, 23.271], [7.706, 0.155, 23.282], [5.961, 7.891, 23.857], [2.477, 1.613, 19.738], [4.218, 3.53, 21.214], [0.637, 4.257, 16.775], [4.31, 9.525, 17.462], [4.216, 9.077, 24.574], [6.248, 2.228, 15.421], [9.465, 1.487, 23.454], [0.672, 0.496, 19.466], [5.792, 8.324, 16.884], [4.085, 0.461, 19.219], [4.225, 5.45, 22.254], [9.427, 7.051, 18.551], [2.464, 1.491, 23.436], [7.718, 3.548, 21.225], [2.453, 6.984, 22.057], [7.803, 5.57, 18.467], [4.242, 0.971, 21.432], [3.053, 6.915, 12.91], [0.706, 9.033, 20.602], [2.481, 2.55, 21.652], [5.975, 4.464, 22.751], [7.684, 1.022, 21.441], [0.704, 0.153, 23.281], [5.955, 6.983, 22.052], [4.214, 6.636, 23.995], [7.692, 1.475, 17.677], [0.71, 9.073, 24.582], [5.506, 7.192, 15.14], [7.758, 0.342, 19.434], [7.704, 9.076, 24.583], [6.612, 9.362, 18.601], [2.474, 4.461, 22.753], [0.715, 6.632, 24.001], [7.101, 9.505, 15.875], [7.73, 5.447, 22.254], [0.731, 3.54, 21.241], [7.671, 6.844, 16.778], [4.194, 1.82, 17.622], [5.963, 9.556, 22.722], [6.031, 2.746, 17.519], [7.812, 8.969, 20.678], [0.702, 5.784, 18.286], [9.527, 7.97, 20.3], [5.961, 2.534, 21.614], [2.46, 7.886, 23.863], [3.528, 1.894, 12.203], [9.523, 4.548, 18.726], [0.681, 1.033, 21.478], [9.467, 6.98, 22.056], [9.458, 9.55, 22.737], [2.494, 8.104, 20.405], [2.534, 4.578, 18.432], [6.311, 1.956, 12.677], [2.806, 8.749, 15.212], [3.667, 6.221, 14.664], [2.458, 3.031, 16.872], [7.367, 0.449, 14.359], [4.553, 2.647, 13.915], [7.694, 4.068, 16.956], [2.202, 9.76, 18.739], [9.222, 8.517, 16.721], [9.466, 1.724, 19.674], [1.522, 0.536, 14.909], [9.654, 9.658, 14.816], [6.907, 5.386, 15.284], [4.308, 9.034, 20.255], [0.782, 7.371, 16.84], [4.129, 0.59, 14.646], [4.842, 4.376, 16.682], [9.501, 1.658, 14.951], [2.676, 4.604, 10.769], [0.771, 7.676, 10.919], [9.491, 2.739, 17.307], [2.739, 8.302, 11.309]]}, "run_times": ["melt and quench of 2 cells with the learned potential PET-MAD, 64 runs (167 atoms): 2,068 to 5,262 s each on 4 vCPUs (AMD EPYC, Intel Xeon).", "r²SCAN relaxation in VASP, 128 runs (167 atoms): 1,281 to 13,931 s each on 16 vCPUs (AMD EPYC, Intel Xeon).", "HSE06 single point in VASP, 4 runs (167 atoms): 1,666 to 3,541 s each on 16 vCPUs (AMD EPYC, Intel Xeon)."]}